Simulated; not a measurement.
{"formula": "AgCuRuO4", "space_group": "Imma", "property": "relaxed structure and formation energy", "method": {"name": "r²SCAN", "program": "dft", "known_error": "On oxides and halides in our tests, it missed measured formation enthalpies by 0.07 eV per atom and volumes by 1% on average. Its competing phases and elements may have used any of our builds. Put on one zero, their energies agreed within 0.13 meV per atom in nine of ten, but about one magnetic run in fifty ended in another state."}, "notes": ["A learned potential took the relaxation's first steps, and DFT finished it. No distortion of lower symmetry was looked for, except any that an order of spins or orbitals brings, so the crystal may be unstable against one.", "The hull is built from a list of measured and predicted phases of these elements, in the same method. Most of those were relaxed by a learned potential and then loosely by DFT, which in a few left the potential's cell as it was.", "In our tests the cohesive energies of 22 transition metals missed by 0.4 eV per atom on average, and a compound carries its elements' errors in proportion.", "A label such as O1 counts that element's sites, in the structure's order.", "The formation energy is relative to fcc Ag, fcc Cu, hcp Ru and O₂ molecules.", "Our list of phases has no other structure of this formula, so none was compared.", "r²SCAN binds monovalent Cu in oxides too weakly against divalent Cu and the metal, by about 0.1 eV for each Cu atom in our test against measurement. So it makes Cu₂O unstable against CuO and Cu, though the real one is stable.", "Without a U, r²SCAN can turn an insulating oxide or halide with moments into a metal.", "The calculation leaves out spin–orbit coupling, which is strong on Ru, and can change or remove the moments, and with them the order and any gap.", "r²SCAN can give a metal moments that are too large, or that the real one lacks, and can choose the wrong order."], "caution": "Some of these results are doubtful; see the notes after them.", "values": {"formation_energy_eV_per_atom": -0.771, "energy_above_hull_meV_per_atom": 33, "cohesive_energy_eV_per_atom": 4.26, "band_gap_eV": 0.0, "states_at_fermi_level_per_eV_per_atom": 0.02, "unenhanced_sommerfeld_coefficient_mJ_per_K2_per_mol_of_atoms": 0.05, "density_g_per_cm3": 6.6, "volume_Å3_per_atom": 12.1, "magnetic_order": "ferrimagnetic", "kind_of_order_is_decided_in_this_method": true, "net_moment_μB_per_formula_unit": 2.0, "dimensions_of_bonding": 3, "is_polar": false, "nearest_neighbours_Å": {"Cu–O": 1.95, "Ru–O": 1.97, "Ag–O": 2.23}, "neighbours": {"Ag": "4 O at 2.23 Å [AgO₄ tetrahedron, angles 88 to 116°]", "Cu": "6 O (4 at 1.95 and 2 at 2.61 Å) [CuO₄ square, angles 79 to 101°]", "Ru": "6 O (4 at 1.97 and 2 at 1.98 Å) [RuO₆ octahedron, angles 80 to 100°]", "O1": "2 Cu at 1.95 Å, 1 Ru at 1.98 Å and 1 Ag at 2.23 Å", "O2": "2 Ru at 1.97 Å (100° apart), 1 Ag at 2.23 Å and 1 Cu at 2.61 Å"}, "shortest_distances_of_other_pairs_Å": {"Cu–Cu": 2.81, "Ru–Ru": 3.0, "Ag–Ag": 3.24, "Cu–Ru": 3.25, "Ag–Cu": 3.41, "Ag–Ru": 3.61}, "lowest_mixture_of_other_formulas": [{"formula": "AgCuO2", "space_group": "P6_3/mmc", "share_of_atoms": 0.571, "formation_energy_eV_per_atom": -0.511}, {"formula": "RuO2", "space_group": "P4_2/mnm", "share_of_atoms": 0.429, "formation_energy_eV_per_atom": -1.193, "structure_is_from": "the Materials Project"}], "energy_above_that_mixture_meV_per_atom": 33}, "structure": {"cell": {"a": 5.613, "b": 6.009, "c": 10.046}, "sites": [["Ag", "4e", 0, 0.25, 0.6692], ["Cu", "4c", 0.25, 0.25, 0.25], ["Ru", "4a", 0, 0, 0], ["O", "8h", 0, 0.0437, 0.1957], ["O", "8i", 0.2256, 0.25, 0.9908]], "relaxed_in": "r²SCAN", "before_relaxation": {"source": "a calculated one from the Alexandria database", "space_group": "Imma", "cell": {"a": 5.705, "b": 6.166, "c": 10.027}, "sites": [["Ag", "4e", 0, 0.25, 0.6694], ["Cu", "4c", 0.25, 0.25, 0.25], ["Ru", "4a", 0, 0, 0], ["O", "8h", 0, 0.0477, 0.1987], ["O", "8i", 0.2189, 0.25, 0.9864]]}}, "notes_on_the_results": {"notes": ["The states at the Fermi level are averaged over about 0.1 eV. Its bands overlap so little that this average may be what gives it most of them, so they and the Sommerfeld coefficient are only rough.", "Through its 4 O, Ag shares corners with 6 Cu and 6 Ru. Through its 6 O, Cu shares edges with 2 Cu and 4 Ru, and corners with 6 Ag. Through its 6 O, Ru shares edges with 4 Cu and 2 Ru, and corners with 6 Ag.", "The AgCuO₂ in the mixture lies 28 meV per atom below a measured form, which is in space group C2/m (COD 1509290).", "It has no gap, as the valence and conduction bands overlap, by at least 0.11 eV."]}, "run_times": {"relaxation_and_ground_state": ["The learned potential PET-MAD, first guess at the structure, which DFT may not use (14 atoms): 11 s on 4 vCPUs (Intel Xeon).", "r²SCAN single point, 2 runs (14 atoms, spin-polarised): 27 s (72 k-points) and 46 s (180 k-points, light settings) on 4 vCPUs (AMD EPYC).", "r²SCAN single point, 2 runs (spin-polarised, light settings): 21 s (14 atoms, 180 k-points) and 87 s (28 atoms, 108 k-points) on 16 vCPUs (AMD EPYC).", "r²SCAN relaxation, 3 runs (spin-polarised): from 19 s (14 atoms, 240 k-points, 7 steps) to 59 s (28 atoms, 120 k-points, 7 steps) on 16 vCPUs (AMD EPYC), summing to 2.3 min.", "r²SCAN single point, 4 runs (14 atoms, 180 k-points, light settings): from 10 s to 17 s (spin-polarised) on 4 vCPUs (AMD EPYC), summing to 60 s.", "r²SCAN single point, 10 runs (spin-polarised): from 8 s (14 atoms, 6×6×6 k-mesh, light settings) to 2.0 min (28 atoms, 288 k-points) on 16 vCPUs (AMD EPYC), summing to 5.7 min.", "r²SCAN single point with band energies, 6 runs (14 atoms, 576 k-points, spin-polarised): from 16 s (bands at 8 k-points) to 34 s (bands at 367 k-points) on 16 vCPUs (AMD EPYC), summing to 2.5 min.", "Together these used 3.4 vCPU-hours."]}}